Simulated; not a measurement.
{"formula": "YRuIrSi2", "space_group": "I-4m2", "property": "relaxed structure and formation energy", "method": {"name": "r²SCAN", "program": "dft", "known_error": "On alloys and other crystals with few anions or none in our tests, it missed measured formation enthalpies by 0.05 eV per atom and volumes by 1.5% on average. Its competing phases and elements may have used any of our builds. Put on one zero, their energies agreed within 0.13 meV per atom in nine of ten, but about one magnetic run in fifty ended in another state."}, "notes": ["A learned potential took the relaxation's first steps, and DFT finished it. No distortion of lower symmetry was looked for, except any that an order of spins or orbitals brings, so the crystal may be unstable against one.", "The values with spin–orbit coupling rest on a further run, with no atom moved. All the others leave it out.", "The hull is built from a list of measured and predicted phases of these elements, in the same method. Most of those were relaxed by a learned potential and then loosely by DFT, which in a few left the potential's cell as it was.", "In our tests the cohesive energies of 22 transition metals missed by 0.4 eV per atom on average, and a compound carries its elements' errors in proportion.", "The states at the Fermi level are averaged over about 0.1 eV.", "The formation energy is relative to hcp Y (ferromagnetic in r²SCAN, unlike the real metal; the moments lower that metal by about 40 meV per Y atom), hcp Ru, fcc Ir and diamond Si.", "Our list of phases has no other structure of this formula, so none was compared."], "values": {"formation_energy_eV_per_atom": -1.112, "energy_above_hull_meV_per_atom": 0, "cohesive_energy_eV_per_atom": 6.49, "band_gap_eV": 0.0, "states_at_fermi_level_per_eV_per_atom": 0.3, "unenhanced_sommerfeld_coefficient_mJ_per_K2_per_mol_of_atoms": 0.71, "density_g_per_cm3": 8.85, "volume_Å3_per_atom": 16.45, "magnetic_order": "none", "formation_energy_with_spin_orbit_eV_per_atom": -1.103, "band_gap_with_spin_orbit_eV": 0.0, "states_at_fermi_level_with_spin_orbit_per_eV_per_atom": 0.3, "dimensions_of_bonding": 3, "is_polar": false, "nearest_neighbours_Å": {"Ir–Si": 2.38, "Ru–Si": 2.38, "Y–Si": 3.16}, "neighbours": {"Y": "8 Si at 3.16 Å, 4 Ru at 3.18 Å and 4 Ir at 3.18 Å [2 more Si at 3.62 Å]", "Ru": "4 Si at 2.38 Å, 4 Ir at 2.91 Å and 4 Y at 3.18 Å", "Ir": "4 Si at 2.38 Å, 4 Ru at 2.91 Å and 4 Y at 3.18 Å", "Si": "2 Ru at 2.38 Å, 2 Ir at 2.38 Å, 1 Si at 2.48 Å and 4 Y at 3.16 Å [1 more Y at 3.62 Å]"}, "lowest_mixture_of_other_formulas": [{"formula": "YIr2Si2", "space_group": "I4/mmm", "share_of_atoms": 0.5, "formation_energy_eV_per_atom": -1.175, "structure_is_from": "the Materials Project"}, {"formula": "YRu2Si2", "space_group": "I4/mmm", "share_of_atoms": 0.5, "formation_energy_eV_per_atom": -0.97, "structure_is_from": "the Materials Project"}], "energy_above_that_mixture_meV_per_atom": -39}, "structure": {"cell": {"a": 4.116, "c": 9.71}, "sites": [["Y", "2a", 0, 0, 0], ["Ru", "2c", 0, 0.5, 0.25], ["Ir", "2d", 0, 0.5, 0.75], ["Si", "4e", 0, 0, 0.3724]], "relaxed_in": "r²SCAN", "before_relaxation": {"source": "a calculated one from the Open Quantum Materials Database", "space_group": "I-4m2", "cell": {"a": 4.136, "c": 9.772}, "sites": [["Y", "2a", 0, 0, 0], ["Ru", "2c", 0, 0.5, 0.25], ["Ir", "2d", 0, 0.5, 0.75], ["Si", "4e", 0, 0, 0.3736]]}}, "notes_on_the_results": {"notes": ["The relaxed crystal is itself among the listed phases, one from OQMD.", "No lower state came from starting with parallel or opposed spins."]}, "run_times": {"relaxation_and_ground_state": ["The learned potential PET-MAD, first guess at the structure, which DFT may not use (5 atoms): 16 s on 4 vCPUs (AMD EPYC).", "r²SCAN single point, 11 runs: from 6 s (5 atoms, 400 k-points, light settings) to 36 s (10 atoms, 216 k-points, spin-polarised, light settings) on 4 vCPUs (AMD EPYC), summing to 2.3 min.", "r²SCAN single point (10 atoms, 256 k-points, spin-polarised, light settings): 13 s on 16 vCPUs (AMD EPYC).", "r²SCAN relaxation (5 atoms, 512 k-points, 5 steps): 13 s on 4 vCPUs (AMD EPYC).", "r²SCAN single point with band energies (5 atoms, 512 k-points, bands at 284 k-points): 21 s on 4 vCPUs (AMD EPYC).", "r²SCAN single point with density of states (5 atoms, 243 k-points, 1,944-point k-mesh for the density of states): 10 s on 4 vCPUs (AMD EPYC).", "r²SCAN+SOC single point with density of states (5 atoms, 243 k-points, 1,944-point k-mesh for the density of states): 16 s on 16 vCPUs (AMD EPYC).", "Together these used 21 vCPU-minutes."]}}